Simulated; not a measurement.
{"series": "Core levels of the products of the adsorption of N on the metals, nitrides and oxides that meet in selective deposition", "what_changes": "the surface", "about": "These values are gathered from the members' own records, and the series may have further members that aren't given here. A pair of members is compared in the methods that have both. The methods disagree on it if two put it in opposite orders, each by more than any stated margin, and it's otherwise too close to tell if one is within that margin. Signs are counted likewise. A percentage is null where the mean size is within the margin. Agreement between methods doesn't show that they're right.", "quantities": [{"quantity": "N 1s binding energy from the clean face's vacuum level, in eV", "methods_and_checks": ["Plane-wave PAW DFT in VASP 6.6.1, as the difference of total energies with and without a core hole, corrected on a surface for the hole's periodic images. Each functional takes the same structure, which r²SCAN+rVV10 in our DFT code relaxed, mostly from a learned potential's proposal. Each element's binding energies are tied to one measured line, so the functionals' agreement on their size shows little, and it's their changes between members that test them. The runs have a frozen core, and on our test molecules r²SCAN's 2p shifts of Al, Si, P and S were on average 6 to 7% larger than all-electron PySCF's, by up to 0.6 eV, and some metals' were off by as large a share or more. A small shift whose initial- and final-state parts nearly cancel can be off by a larger one. A member with unlike atoms of an element gives the sort that its note names. Unless the quantity names an element, that atom can be of another element from one member to the next, as the one that binds comes first. Outside metals each face has its own zero, its vacuum level, so a change of binding energy between faces includes that of their potentials, and spectra wouldn't show it as it stands. Members can differ in their site and coverage, and their own records have the known errors."], "members": [{"member": "β-Si₃N₄(0001) with 6.0 NH₂ and 6.0 NH per nm²", "note": "1s of N in NH, bonded to H, and to N of the surface; its own record has a doubt; its sort is unchecked against measurements. Its energy was slow to settle, probably as electrons drifted into a level that the hole pulls down, so every functional's value may include some or all of that transfer.", "r²SCAN": 402.55, "HSE06": 402.74, "PBEsol": 402.47}, {"member": "hydroxylated α-Al₂O₃(0001), with 15.3 bridging OH per nm²", "note": "1s of N in NH, bonded to H, and to O of the surface; its own record has a doubt; its sort is unchecked against measurements. Its energy was slow to settle, probably as electrons drifted into a level that the hole pulls down, so every functional's value may include some or all of that transfer.", "r²SCAN": 403.72, "HSE06": 403.95, "PBEsol": 403.54}, {"member": "α-cristobalite SiO₂(101) with 4.9 single silanols per nm²", "note": "1s of N in NH, bonded to H, and to O of the surface; its own record has a doubt; its sort is unchecked against measurements. Its energy was slow to settle, probably as electrons drifted into a level that the hole pulls down, so every functional's value may include some or all of that transfer.", "r²SCAN": 406.78, "HSE06": 407.03, "PBEsol": 406.75}, {"member": "amorphous SiO₂ with 4.1 Si–CH₃ per nm²", "note": "1s of N in NH, bonded to H, and to C and Si of the surface; its sort is unchecked against measurements", "r²SCAN": 404.17, "HSE06": 404.2, "PBEsol": 404.28}], "agreement": {"margin": 0.1, "all methods": {"on_each_member's_sign": {"agree": 4, "disagree": 0}, "on_each_pair's_order": {"agree": 6, "disagree": 0}}, "HSE06 against r²SCAN": {"on_each_member's_sign": {"agree": 4, "disagree": 0}, "on_each_pair's_order": {"agree": 6, "disagree": 0}, "mean_difference": 0.175, "mean_absolute_difference_as_percent_of_the_mean_size": 0.0, "mean_absolute_difference_in_changes_between_members_as_percent_of_their_mean_size": 5.3}, "PBEsol against r²SCAN": {"on_each_member's_sign": {"agree": 4, "disagree": 0}, "on_each_pair's_order": {"agree": 6, "disagree": 0}, "mean_difference": -0.045, "mean_absolute_difference_as_percent_of_the_mean_size": 0.0, "mean_absolute_difference_in_changes_between_members_as_percent_of_their_mean_size": 7.0}}}, {"quantity": "shift from the substrate's own line, of a surface atom that the species has changed, in eV", "methods_and_checks": ["Plane-wave PAW DFT in VASP 6.6.1, as the difference of total energies with and without a core hole, corrected on a surface for the hole's periodic images. Each functional takes the same structure, which r²SCAN+rVV10 in our DFT code relaxed, mostly from a learned potential's proposal. Each element's binding energies are tied to one measured line, so the functionals' agreement on their size shows little, and it's their changes between members that test them. The runs have a frozen core, and on our test molecules r²SCAN's 2p shifts of Al, Si, P and S were on average 6 to 7% larger than all-electron PySCF's, by up to 0.6 eV, and some metals' were off by as large a share or more. A small shift whose initial- and final-state parts nearly cancel can be off by a larger one. A member with unlike atoms of an element gives the sort that its note names. Unless the quantity names an element, that atom can be of another element from one member to the next, as the one that binds comes first. Outside metals each face has its own zero, its vacuum level, so a change of binding energy between faces includes that of their potentials, and spectra wouldn't show it as it stands. Members can differ in their site and coverage, and their own records have the known errors."], "members": [{"member": "β-Si₃N₄(0001) with 6.0 NH₂ and 6.0 NH per nm²", "note": "1s of surface N bonded to H and Si, and to N of the species; its sort is unchecked against measurements", "r²SCAN": 2.88, "HSE06": 2.89, "PBEsol": 2.82}, {"member": "hydroxylated α-Al₂O₃(0001), with 15.3 bridging OH per nm²", "note": "1s of surface O bonded to 2 Al, and to N of the species; its sort is unchecked against measurements", "r²SCAN": 2.36, "HSE06": 2.4, "PBEsol": 2.37}, {"member": "α-cristobalite SiO₂(101) with 4.9 single silanols per nm²", "note": "1s of surface O bonded to Si, and to N of the species; its sort is unchecked against measurements", "r²SCAN": 1.66, "HSE06": 1.7, "PBEsol": 1.79}, {"member": "amorphous SiO₂ with 4.1 Si–CH₃ per nm²", "note": "2p3/2 of surface Si bonded to 3 O, and to N of the species; its sort is unchecked against measurements", "r²SCAN": -0.4, "HSE06": -0.37, "PBEsol": -0.35}], "agreement": {"margin": 0.1, "all methods": {"on_each_member's_sign": {"agree": 4, "disagree": 0}, "on_each_pair's_order": {"agree": 6, "disagree": 0}}, "HSE06 against r²SCAN": {"on_each_member's_sign": {"agree": 4, "disagree": 0}, "on_each_pair's_order": {"agree": 6, "disagree": 0}, "mean_difference": 0.03, "mean_absolute_difference_as_percent_of_the_mean_size": 1.6, "mean_absolute_difference_in_changes_between_members_as_percent_of_their_mean_size": 0.9}, "PBEsol against r²SCAN": {"on_each_member's_sign": {"agree": 4, "disagree": 0}, "on_each_pair's_order": {"agree": 6, "disagree": 0}, "mean_difference": 0.0325, "mean_absolute_difference_as_percent_of_the_mean_size": 3.4, "mean_absolute_difference_in_changes_between_members_as_percent_of_their_mean_size": 5.8}}}]}